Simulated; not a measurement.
{"formula": "CaSiO3", "space_group": "P-1", "property": "large polarons", "method": {"name": "r²SCAN, by Fröhlich's model and Feynman's solution of it, from the band masses, the Born charges and the vibrations at Γ", "program": "dft", "known_error": "In our tests on six simple semiconductors and halides, the electrons' coupling lay within 20% of the value that follows from measurements in five (listed by Devreese, arXiv:cond-mat/0004497) and was half of it in CuCl (whose measured phonon we took from memory), and holes, edges of d or f bands and compounds of Pb, Bi or Po weren't tested."}, "notes": ["Masses are in electron masses, at the polar phonons' energy from each band edge, and α is the Fröhlich coupling. The model leaves out short-range forces, which can trap a carrier whatever its α.", "Here k is in the reciprocal vectors of the cell that is given.", "The remaining notes are on the crystal's structure and ground state.", "The gap in r²SCAN is typically 20 to 30% too narrow, by our tests."], "structure": {"cell": {"a": 7.075, "b": 7.319, "c": 7.926, "alpha": 103.42, "beta": 95.33, "gamma": 90.06}, "sites": [["Ca", "2i", 0.029, 0.2509, 0.0054], ["Ca", "2i", 0.2601, 0.9235, 0.6994], ["Ca", "2i", 0.2633, 0.4295, 0.7041], ["Si", "2i", 0.2302, 0.5461, 0.3152], ["Si", "2i", 0.2307, 0.112, 0.315], ["Si", "2i", 0.4434, 0.7764, 0.1032], ["O", "2i", 0.0346, 0.5634, 0.1983], ["O", "2i", 0.0357, 0.036, 0.1963], ["O", "2i", 0.2346, 0.1269, 0.5184], ["O", "2i", 0.2358, 0.6326, 0.5199], ["O", "2i", 0.2724, 0.3207, 0.2798], ["O", "2i", 0.2998, 0.7312, 0.9289], ["O", "2i", 0.3299, 0.2265, 0.902], ["O", "2i", 0.4063, 0.6292, 0.2296], ["O", "2i", 0.4074, 0.9877, 0.2276]], "relaxed_in": "r²SCAN", "starting_structure": "a measured one from the Crystallography Open Database"}, "values": {"electron_frohlich_coupling": 2.35, "electron_polaron_binding_meV": 166, "electron_polaron_mass_m_e": 0.81, "hole_frohlich_coupling": 10.1, "hole_polaron_binding_meV": null, "hole_polaron_mass_m_e": null, "mean_longitudinal_polar_phonon_meV": 69}, "ground_state": {"method": "r²SCAN", "program": "dft", "energy_above_hull_meV_per_atom": 0, "magnetic_order": "none"}, "notes_on_the_results": {"notes": ["ε∞ is 2.71 and ε₀ is 7.01, and 1/ε∞ − 1/ε₀, as a mean over directions, is 0.227. The longitudinal polar modes that screen most lie between 33 and 138 meV. One mean stands for them only roughly.", "Electrons, at Γ: the conductivity mass is 0.51, and α uses ⟨√m⟩² = 0.50. Summed over the polar modes, α is 2.35, and with a mean phonon of 69 meV the length √(ħ/2mω) is 10.5 Å. The polaron is bound by 166 meV, and its mass is 0.81.", "Holes, at the zone-boundary point k = (0.5, 0.5, −0.5): the conductivity mass is 12, and α uses ⟨√m⟩² = 9.2. Summed over the polar modes, α is 10.09, and with a mean phonon of 68 meV the length √(ħ/2mω) is 2.5 Å. The polaron is bound by 935 meV, and its mass is 1700. With the band's anisotropy, the coupling adds to the polaron's mass, to first order, as α = 11.38 would in a round band. By direction and band, the masses run from about 3.8 to 24 or more, so one mass stands for them only roughly. The polaron's binding and mass count as no value, since so strongly coupled a carrier may well trap itself and hop, which a large polaron's model doesn't describe. Many carriers would lie further from the edge than the band was followed, so the conductivity mass and the polaron's mass are rough.", "Each band within 0.12 eV of an edge is calculated out to 0.4 Å⁻¹ from it, and interpolated smoothly between the calculated directions. The conductivity mass is from the carriers' mean squared speed in those bands, by Boltzmann's weights. Their kT is set to two fifths of the phonons' energy, so that a parabolic band's current would be carried at that energy.", "For the coupling and the range of masses, a band is taken as a parabola in each direction, which understates α and the polaron's mass where it flattens further out. Where it doesn't reach the phonons' energy, the parabola is fitted where it comes nearest to that, and is rough. In the coupling, a split-off band counts by its Boltzmann factor at 300 K, or is left out if it's over 0.04 eV away and flat in some direction. A polaron's mass is the conductivity mass times the factor that Feynman's whole solution gives for the ellipsoid that best fits its band."]}, "run_times": {"this_property": ["r²SCAN DFPT Γ-point phonons, permittivity and Born charges with their ground state (30 atoms, 24 k-points): 48 min on 16 vCPUs (Intel Xeon).", "r²SCAN single point with band energies, 2 runs (30 atoms, 24 k-points, bands at 189 k-points): 25 to 40 s each on 16 vCPUs.", "Together these used 13 vCPU-hours."]}}